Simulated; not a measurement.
{"formula": "CaAgF4", "space_group": "I4_1/a", "property": "effective masses", "method": {"name": "r²SCAN without spin–orbit coupling or phonons, as the bare bands' conductivity masses, averaged over each edge's carriers at 300 K", "program": "The DFT code and BoltzTraP2 26.3.1"}, "notes": ["A carrier's mass is the harmonic mean over directions.", "The distance to the next band is the least at one k-point, among the states within 0.1 eV of the edge.", "The moments are held in their order, which a real crystal may have lost at 300 K. Another order, even of nearly the same energy, can halve or double a heavy mass.", "Values are capped at 50 mₑ. A heavier mass is only rough, and the interpolation's noise can make it far too light.", "Coordinates of k are in the reciprocal axes of the conventional cell.", "The remaining notes are on the crystal's structure and ground state.", "r²SCAN can choose the wrong magnetic order, or give one to a crystal that really has none."], "caution": "Some of these results are doubtful; see the notes after them.", "structure": {"origin_choice": 2, "cell": {"a": 5.746, "c": 9.853}, "sites": [["Ag", "4a", 0, 0.25, 0.125], ["Ca", "4b", 0, 0.25, 0.625], ["F", "16f", 0.1497, 0.073, 0.8292]], "relaxed_in": "r²SCAN", "starting_structure": "a calculated one from the Alexandria database"}, "values": {"electron_mass_mₑ": 27, "electron_masses_by_direction_mₑ": {"in the ab plane": 20, "along c": "over 50"}, "electron_density_of_states_mass_mₑ": 13, "effective_density_of_conduction_states_at_300_K_per_cm3": 1.2e+21, "conduction_bottom_at": "zone-boundary point k = (0, 0, 1)", "distance_to_the_next_conduction_band_of_its_spin_eV": 3.53, "hole_mass_mₑ": 25, "hole_masses_by_direction_mₑ": {"in the ab plane": 18, "along c": "over 50"}, "hole_density_of_states_mass_mₑ": 27, "effective_density_of_valence_states_at_300_K_per_cm3": 3.5e+21, "valence_top_at": "zone-boundary point k = (0.5, 0.5, 0.5)", "distance_to_the_next_valence_band_of_its_spin_eV": 0.56}, "ground_state": {"method": "r²SCAN", "program": "dft", "energy_above_hull_meV_per_atom": 86, "magnetic_order": "antiferromagnetic"}, "notes_on_the_results": {"notes": ["Electrons, whose edge lies at the zone-boundary point k = (0, 0, 1): 19.5 mₑ in the ab plane and 96 along c, with a harmonic mean of 26.6. Their density-of-states mass, with all bands and valleys, is 13.5 mₑ. At the edge's own wavevector, the next band of its spin lies 5.21 eV higher. Among the states within 0.1 eV of the edge, that vertical distance falls to about 3.53 eV.", "Holes, whose edge lies at the zone-boundary point k = (0.5, 0.5, 0.5): 17.5 mₑ in the ab plane and 120 along c, with a harmonic mean of 24.5. Their density-of-states mass, with all bands and valleys, is 27.0 mₑ. At the edge's own wavevector, the next band of its spin lies 0.79 eV lower. Among the states within 0.1 eV of the edge, that vertical distance falls to about 0.56 eV.", "The gap of these bands, 1.29 eV, is well under HSE06's, 3.03, so their edges may be other states than the real ones, or have other shapes.", "The remaining notes are on the crystal's structure and ground state.", "The crystal lies 86 meV per atom above another structure of this formula, one built by analogy with a form of CaCuF₄, in space group I4/mcm.", "Without a U, the gap in r²SCAN of a compound with moments on an open d shell can be several times too narrow."], "on_the_method": {"known_error": "We have no test on magnets or on bands as narrow as its electrons' and holes', whose masses depend strongly on the functional, and whose real carriers often hop as small polarons."}}, "run_times": {"this_property": ["r²SCAN single point with band energies, 4 runs (12 atoms, 245 k-points, spin-polarised): from 21 s (bands at 48 k-points) to 42 s (bands at 320 k-points) on 16 vCPUs (AMD EPYC), summing to 2.2 min.", "BoltzTraP2, band interpolation and Boltzmann transport (12 atoms, 4 bands, 169 irreducible k-points): 5 s on 4 vCPUs (AMD EPYC).", "Together these used 36 vCPU-minutes."]}}